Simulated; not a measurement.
{"title": "Ru dissolved in θ-TaN", "series": ["Guests in θ-TaN, between the sites", "Guests in θ-TaN, on the N site", "Guests in θ-TaN, on the Ta site", "Ru in conducting nitrides, between the sites", "Ru in conducting nitrides, on a metal's site", "Ru in conducting nitrides, on a non-metal's site"], "method": "Plane-wave PAW DFT in our DFT code, in a neutral periodic cell of the ideal crystal, of fixed size, at 0 K, with no zero-point energy or spin–orbit coupling. The learned potential PET-OMat-S 1.0 proposed starting structures, and gives none of the values. r²SCAN relaxed them with quicker settings: a 2×2×2 k-mesh, a smearing of 0.2 eV, coarser grids, larger cores for a host's late metals, and plane waves that fade out around 390 eV. r²SCAN's energies are single points at those structures, on a 6×6×6 mesh (interpolated from a coarser one) with that cutoff at 510 eV and a search for lower electronic and magnetic states, and are extrapolated from a smearing of 0.1 eV to none. PBEsol, RPBE and optB86b-vdW gave single points on the coarse mesh, with spin only where r²SCAN has moments and with those structures stretched to each one's own lattice, and take r²SCAN's correction for the mesh. Tantalum has 13 valence electrons.", "definitions": "A solution energy is that of putting one guest atom in the crystal, and is positive where that costs energy. The guest comes from hexagonal close-packed Ru. A removed host atom goes to a reservoir at either of two limits. Each is where the host meets that pure element (body-centred cubic Ta; N₂ gas) or, if that comes first, where the other element's vacancies cost nothing. Each method has its own limits, which are named as in r²SCAN. These are outer bounds, which ignore antisites, the host's other compounds and any that the guest would form. A relaxation volume is by how much the defect would swell the crystal at a fixed shape (which the bulk modulus also assumes), from the cell's pressure. The strain energy is roughly what that swelling would take off the solution energy, and hasn't been taken off. A route's highest saddle includes the making of any vacancy, and so is its activation energy in equilibrium, along its easiest direction. Routes and sites that aren't listed aren't compared, and may be lower.", "known_errors": "These solution energies haven't been checked against measurements. Interstitials' barriers in compounds haven't been checked against measurements. In compounds, activation energies were on average 51% off the measured ones, and 9 of 10 were too high. That misses our mark for the values. In tests, a final mesh 1.6 times as dense moved 9 solution energies by 0.03 eV on average (0.9% of their size, and 0.06 eV at most). Cells of twice the size moved 15 solution energies by 0.05 eV on average (1.4% of their size, and 0.19 eV at most). VASP in our DFT code's place moved 9 solution energies by 0.01 eV on average (0.3% of their size, and 0.03 eV at most).", "doubts": ["Some of these results are doubtful; see the notes after them."], "host": {"name": "θ-TaN", "structure": "WC type", "space_group": "P-6m2 (187)", "r²SCAN lattice constants, Å": [2.936, 2.936, 2.885], "r²SCAN bulk modulus, GPa": 357, "supercell": "128 sites, at least 11.54 Å from their images", "formation energy, eV per atom": {"r²SCAN": -1.33, "PBEsol": -1.33, "RPBE": -0.94, "optB86b-vdW": -1.33}, "r²SCAN mean Bader charges, e": {"Ta": 1.66, "N": -1.66}, "r²SCAN chemical potentials, in eV from the pure elements'": {"Ta-rich": {"Ta": 0.0, "N": -2.65}, "N-rich": {"Ta": -2.65, "N": 0.0}}}, "sites": {"on the Ta site": {"solution energy, eV": {"against pure Ta": {"r²SCAN": 3.95, "PBEsol": 3.83, "RPBE": 3.6, "optB86b-vdW": 3.81}, "Ta-rich": {"r²SCAN": 3.95, "PBEsol": 3.83, "RPBE": 3.6, "optB86b-vdW": 3.81}, "N-rich": {"r²SCAN": 1.29, "PBEsol": 1.16, "RPBE": 1.71, "optB86b-vdW": 1.14}}, "agreement": "r²SCAN, PBEsol, RPBE and optB86b-vdW put its value against pure Ta from 3.60 to 3.95 eV, a spread of 9% of r²SCAN's value.", "in r²SCAN": {"guest's nearest atoms' distances, Å": {"N": [2.17, 2.17, 2.18, 2.18, 2.63, 2.63], "Ta": [2.69, 2.69]}, "guest's Bader charge, e": 0.34, "guest's Bader volume, Å³": 13.9, "guest's moment, μB": 0.0, "relaxation volume, Å³": -0.6, "those distances in the perfect crystal, Å": {"N": [2.23, 2.23, 2.23, 2.23, 2.23, 2.23], "Ta": [2.88, 2.88]}, "guest's distance from the site, Å": 0.32, "largest move of a host atom, Å": 0.15, "strain energy of the fixed cell, eV": 0.0, "atoms around the guest (x y z from it, Å)": "N 0.27 1.59 -1.46; N 0.27 1.59 1.46; N -1.24 -1.03 -1.46; N -1.24 -1.03 1.46; N 1.85 -1.07 1.52; N 1.86 -1.07 -1.52; Ta -1.20 2.40 0.00; Ta -2.68 -0.17 0.00; Ta 0.30 -0.17 -2.83; Ta 0.30 -0.17 2.83; Ta 1.71 2.38 0.00; Ta -1.20 -2.67 0.00; Ta 3.18 -0.19 0.00; Ta 1.75 -2.66 0.00; N -2.67 1.54 1.45; N -2.67 1.54 -1.45"}}, "on the N site": {"solution energy, eV": {"against pure N": {"r²SCAN": 11.1, "PBEsol": 11.08, "RPBE": 9.84, "optB86b-vdW": 10.87}, "Ta-rich": {"r²SCAN": 8.45, "PBEsol": 8.42, "RPBE": 7.96, "optB86b-vdW": 8.2}, "N-rich": {"r²SCAN": 11.1, "PBEsol": 11.08, "RPBE": 9.84, "optB86b-vdW": 10.87}}, "agreement": "r²SCAN, PBEsol, RPBE and optB86b-vdW put its value against pure N from 9.84 to 11.10 eV, a spread of 11% of r²SCAN's value.", "in r²SCAN": {"guest's nearest atoms' distances, Å": {"Ta": [2.3, 2.3, 2.31, 2.47, 2.47, 2.48], "N": [2.71]}, "guest's Bader charge, e": -1.08, "guest's Bader volume, Å³": 15.1, "guest's moment, μB": 0.0, "relaxation volume, Å³": 16.4, "those distances in the perfect crystal, Å": {"Ta": [2.23, 2.23, 2.23, 2.23, 2.23, 2.23], "N": [2.88, 2.88]}, "guest's distance from the site, Å": 0.24, "largest move of a host atom, Å": 0.24, "strain energy of the fixed cell, eV": 0.22, "atoms around the guest (x y z from it, Å)": "Ta -1.67 0.94 -1.27; Ta 1.67 0.94 -1.27; Ta 0.00 -1.93 -1.27; Ta -1.52 0.86 1.74; Ta 1.53 0.86 1.74; Ta 0.00 -1.78 1.73; N 0.00 -0.02 -2.71; N -1.53 2.57 0.24; N 1.53 2.57 0.24; N -3.01 0.01 0.24; N 3.01 0.01 0.24; N -1.47 -2.63 0.24; N 1.48 -2.63 0.24; N 0.00 -0.02 3.17"}}, "added, as an interstitial": {"solution energy, eV": {"r²SCAN": 11.56, "PBEsol": 11.42, "RPBE": 10.79, "optB86b-vdW": 11.25}, "agreement": "r²SCAN, PBEsol, RPBE and optB86b-vdW put it from 10.79 to 11.56 eV, a spread of 7% of r²SCAN's value.", "in r²SCAN": {"form": "The guest lies off the sites, 1.48 Å from the nearest.", "guest's nearest atoms' distances, Å": {"N": [1.92, 2.01, 2.12], "Ta": [2.3, 2.3, 2.43, 2.43]}, "guest's Bader charge, e": -0.63, "guest's Bader volume, Å³": 12.9, "guest's moment, μB": 0.0, "relaxation volume, Å³": 23.3, "atoms around the guest (x y z from it, Å)": "N 0.65 -1.80 0.00; N -1.50 1.34 0.00; N 1.72 1.23 0.00; Ta -1.56 -0.61 -1.58; Ta -1.56 -0.61 1.58; Ta 1.76 -0.75 -1.50; Ta 1.76 -0.75 1.50; Ta 0.15 2.02 -1.47; Ta 0.15 2.02 1.47; N -2.87 -1.45 0.00; N 0.14 -1.50 -2.91; N 0.14 -1.50 2.91; N -1.36 1.10 -2.91; N -1.36 1.10 2.91; N 1.62 1.07 -2.89; N 1.62 1.07 2.89", "strain energy of the fixed cell, eV": 0.44}}}, "compared": {"Ta-rich": {"lowest of these sites": {"r²SCAN": "Ta site", "PBEsol": "Ta site", "RPBE": "Ta site", "optB86b-vdW": "Ta site"}, "each route's highest saddle over the guest on its lowest site, eV": {"as an interstitial": {"r²SCAN": 9.71, "PBEsol": 9.6, "RPBE": 9.15, "optB86b-vdW": 9.42}, "by Ta vacancies": {"r²SCAN": 6.01, "PBEsol": 6.27, "RPBE": 5.32, "optB86b-vdW": 6.17}, "by N vacancies": {"r²SCAN": 8.8, "PBEsol": 8.44, "RPBE": 8.11, "optB86b-vdW": 8.33}}, "lowest of these routes": {"r²SCAN": "by Ta vacancies", "PBEsol": "by Ta vacancies", "RPBE": "by Ta vacancies", "optB86b-vdW": "by Ta vacancies"}}, "N-rich": {"lowest of these sites": {"r²SCAN": "Ta site", "PBEsol": "Ta site", "RPBE": "Ta site", "optB86b-vdW": "Ta site"}, "each route's highest saddle over the guest on its lowest site, or in a pair with a vacancy where that lies lower, eV": {"as an interstitial": {"r²SCAN": 12.58, "PBEsol": 12.52, "RPBE": 11.2, "optB86b-vdW": 12.31}, "by Ta vacancies": {"r²SCAN": 3.57, "PBEsol": 3.86, "RPBE": 3.59, "optB86b-vdW": 3.72}, "by N vacancies": {"r²SCAN": 16.98, "PBEsol": 16.7, "RPBE": 13.94, "optB86b-vdW": 16.55}}, "such a pair's depth under the lowest site, with its vacancy paid for and with no clusters, eV": {"on Ta sites": {"r²SCAN": 0.22, "PBEsol": 0.25, "RPBE": 0.16, "optB86b-vdW": 0.22}}, "lowest of these routes": {"r²SCAN": "by Ta vacancies", "PBEsol": "by Ta vacancies", "RPBE": "by Ta vacancies", "optB86b-vdW": "by Ta vacancies"}}}, "notes_on_the_results": {"doubts": ["In r²SCAN the guest and a vacancy on the N sites still attract by 0.44 eV when 5.09 Å apart. If that comes from the cell's size, that site's solution, binding and activation energies are off by up to as much.", "The route by N vacancies has doubts, which its own record lists."]}, "run_times": ["r²SCAN relaxation of the perfect supercell, in our DFT code (128 atoms): 56 s on 16 vCPUs (AMD EPYC).", "r²SCAN single points at the full cutoff, on the fine mesh with a search for lower electronic states, and on the coarse mesh, in our DFT code, 5 runs (128 to 129 atoms): 532 to 1,219 s each on 16 vCPUs (AMD EPYC).", "single points in PBEsol, RPBE, optB86b-vdW, in our DFT code, 4 runs (128 to 129 atoms): 117 to 655 s each on 8 vCPUs (AMD EPYC, Intel Xeon).", "relaxations of a reference crystal or molecule in each functional, in our DFT code, 8 runs (1 to 2 atoms): 5 to 23 s each on 8 vCPUs (AMD EPYC).", "a search for single sites' forms with the learned potential PET-OMat-S 1.0, which only proposes structures, 2 runs (128 atoms): 135 to 169 s each on 4 vCPUs (AMD EPYC).", "r²SCAN relaxations of one site, in our DFT code, 2 runs (128 atoms): 235 to 255 s each on 8 vCPUs (AMD EPYC, Intel Xeon).", "a search for forms and paths with the learned potential PET-OMat-S 1.0, which only proposes structures (129 atoms): 2,088 s on 8 vCPUs (AMD EPYC).", "a stretch of the search for the lowest path, which is many r²SCAN relaxations and elastic bands, in our DFT code, 3 runs (129 atoms): 1,466 to 3,386 s each on 16 vCPUs (AMD EPYC, Intel Xeon).", "r²SCAN single points at the full cutoff, on the fine mesh with a search for lower electronic states, and on the coarse mesh, in our DFT code (129 atoms): 587 s on 32 vCPUs (Intel Xeon).", "single points in HSE06, in our DFT code (129 atoms): 58 s on one H200."]}